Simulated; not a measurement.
{"formula": "NaCaP3O9", "space_group": "P-1", "property": "Bader charges", "method": {"name": "r²SCAN, with Bader's analysis of the density", "program": "our DFT code", "known_error": "In our tests on over 100 crystals, our DFT code's and VASP's mean charges of an element differed by 0.01 e in the median, and by about 0.3 e at most, in perchlorates, where our DFT code's match a calculation with all the electrons."}, "notes": ["Sites are numbered by element in the order of the structure's list, and are given only where an element's atoms differ by 0.05 e or more.", "A Bader charge is not an oxidation state: in a salt it's usually smaller, and in an alloy it also counts how the atoms share the space.", "Our own script averages the atoms' charges, and gives any maximum of the density on a bond between two like atoms of a non-metal or metalloid to those atoms.", "The remaining notes are on the crystal's structure and ground state.", "The gap in r²SCAN is typically 20 to 30% too narrow, by our tests."], "structure": {"cell": {"a": 6.734, "b": 6.943, "c": 7.633, "alpha": 83.57, "beta": 81.29, "gamma": 82.87}, "sites": [["Na", "2i", 0.0353, 0.1257, 0.1595], ["Ca", "2i", 0.4869, 0.7741, 0.863], ["P", "2i", 0.1157, 0.6147, 0.2198], ["P", "2i", 0.3106, 0.8351, 0.4477], ["P", "2i", 0.3329, 0.298, 0.7762], ["O", "2i", 0.1222, 0.3646, 0.7111], ["O", "2i", 0.1598, 0.7677, 0.0689], ["O", "2i", 0.1805, 0.4061, 0.1968], ["O", "2i", 0.191, 0.669, 0.3958], ["O", "2i", 0.2622, 0.8432, 0.6436], ["O", "2i", 0.2855, 0.0154, 0.3247], ["O", "2i", 0.328, 0.1167, 0.9043], ["O", "2i", 0.4191, 0.4573, 0.8448], ["O", "2i", 0.4569, 0.2563, 0.5859]], "relaxed_in": "r²SCAN", "starting_structure": "a calculated one from the Materials Project"}, "values": {"mean_charges_e": {"Na": 0.9, "Ca": 1.69, "P": 3.88, "O": -1.58}, "charges_of_unlike_sites_e": {"O1": -1.61, "O2": -1.58, "O3": -1.56, "O4": -1.61, "O5": -1.56, "O6": -1.57, "O7": -1.57, "O8": -1.56, "O9": -1.6}, "mean_basin_volumes_Å3": {"Na": 8.4, "Ca": 11.8, "P": 2.9, "O": 16.1}}, "ground_state": {"method": "r²SCAN", "program": "our DFT code", "energy_above_hull_meV_per_atom": 0, "magnetic_order": "none"}, "run_times": {"this_property": ["Our DFT code, r²SCAN single point with Bader charges (28 atoms, 120 k-points): 30 s on 16 vCPUs (AMD EPYC)."]}}